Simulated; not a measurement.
{"formula": "Ni3CuC", "space_group": "Pm-3m", "property": "Bader charges", "method": {"name": "r²SCAN, with Bader's analysis of the density", "program": "our DFT code", "known_error": "In our tests on over 100 crystals, our DFT code's and VASP's mean charges of an element differed by 0.01 e in the median, and by about 0.3 e at most, in perchlorates, where our DFT code's match a calculation with all the electrons."}, "notes": ["A Bader charge is not an oxidation state: in a salt it's usually smaller, and in an alloy it also counts how the atoms share the space.", "Our own script averages the atoms' charges, and gives any maximum of the density on a bond between two like atoms of a non-metal or metalloid to those atoms.", "Electrons between the atoms, as in an electride, count as an atom's unless the density has a maximum there."], "caution": "The crystal's structure or ground state is in some doubt; see the notes after the results.", "values": {"mean_charges_e": {"Ni": 0.32, "Cu": 0.09, "C": -1.04}, "mean_basin_volumes_Å3": {"Ni": 10.4, "Cu": 12.2, "C": 7.7}}, "structure": {"cell": {"a": 3.71}, "sites": [["Ni", "3c", 0, 0.5, 0.5], ["Cu", "1a", 0, 0, 0], ["C", "1b", 0.5, 0.5, 0.5]], "relaxed_in": "r²SCAN", "starting_structure": "a calculated one from the Alexandria database"}, "ground_state": {"method": "r²SCAN", "program": "our DFT code", "energy_above_hull_meV_per_atom": 120, "magnetic_order": "ferromagnetic"}, "notes_on_the_results": {"notes": ["The remaining notes are on the crystal's structure and ground state.", "DFT often gives a metal weak moments that the real one lacks, so this one's may not be real."]}, "run_times": {"this_property": ["Our DFT code, r²SCAN single point with Bader charges (5 atoms, 13×13×13 k-mesh, spin-polarised): 14 s on 4 vCPUs (AMD EPYC)."]}}